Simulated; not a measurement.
{"formula": "VO2F", "space_group": "P1", "property": "band gap under pressure", "method": {"name": "r²SCAN, from cells of slightly less and more volume with the shape and atoms relaxed, at 0 K", "program": "dft", "known_error": "In our tests of r²SCAN on nine mostly stiff crystals without moments, the gap's dE/d ln V was on average 1.0 eV from the measured one and its dE/dP 7 meV per GPa, though a soft crystal's error per GPa can be many times that."}, "notes": ["The remaining notes are on the crystal's structure and ground state.", "The gap in r²SCAN is typically 20 to 30% too narrow, by our tests."], "values": {"gap_slope_with_pressure_meV_per_GPa": 52.8, "gap_slope_with_log_volume_eV": -1.13, "least_direct_gap_slope_with_log_volume_eV": -1.39, "hydrostatic_bulk_modulus_GPa": 21.5}, "structure": {"cell": {"a": 5.075, "b": 5.216, "c": 8.946, "alpha": 76.08, "beta": 75.23, "gamma": 61.53}, "sites": [["V", "1a", 0, 0, 0], ["V", "1a", 0.2032, 0.2533, 0.2524], ["V", "1a", 0.441, 0.5074, 0.5027], ["V", "1a", 0.7301, 0.7654, 0.7477], ["O", "1a", 0.037, 0.5501, 0.142], ["O", "1a", 0.1084, 0.6409, 0.6274], ["O", "1a", 0.1709, 0.9914, 0.1411], ["O", "1a", 0.3134, 0.3675, 0.3797], ["O", "1a", 0.4463, 0.7944, 0.3895], ["O", "1a", 0.5438, 0.0615, 0.6386], ["O", "1a", 0.8035, 0.8802, 0.8825], ["O", "1a", 0.9494, 0.3053, 0.8922], ["F", "1a", 0.3639, 0.7399, 0.884], ["F", "1a", 0.6067, 0.1311, 0.1283], ["F", "1a", 0.6842, 0.4855, 0.6411], ["F", "1a", 0.8699, 0.2348, 0.3912]], "relaxed_in": "r²SCAN", "starting_structure": "a calculated one from the Materials Project"}, "ground_state": {"method": "r²SCAN", "program": "dft", "energy_above_hull_meV_per_atom": 28, "band_gap_eV": 1.86, "magnetic_order": "none"}, "notes_on_the_results": {"notes": ["With 2% less and more volume (steps of 0.02 in ln V), and the shape and atoms relaxed, the pressure changes by +0.46 and −0.40 GPa, which is a bulk modulus of 21.5 GPa. Each 1% of volume changes a by 0.36%, b by 0.55% and c by 0.04%, and the angles too.", "The r²SCAN gap changes by +24 meV when squeezed and by −22 meV when stretched, so dE/d ln V is −1.13 eV and dE/dP is 52.8 meV per GPa.", "The least direct gap changes by +29 meV when squeezed and by −27 meV when stretched, so its dE/d ln V is −1.39 eV and its dE/dP is 64.6 meV per GPa.", "The remaining notes are on the crystal's structure and ground state.", "Another structure of this formula, one from the Materials Project in space group Cc, lies 24 meV per atom below the crystal."]}, "run_times": {"this_property": ["r²SCAN relaxation in a fixed cell, 11 runs (16 atoms, 224 k-points): from 31 s (6 steps) to 1.7 min (7 steps) on 16 vCPUs, summing to 12 min.", "r²SCAN single point with band energies, 3 runs (16 atoms, 60 k-points, bands at 89 k-points): 9 to 12 s each on 16 vCPUs, summing to 33 s.", "Together these used 3.3 vCPU-hours."]}}